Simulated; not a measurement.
{"formula": "AgTaO3", "space_group": "R-3c", "property": "Seebeck coefficient against doping and temperature", "of": {"carriers": "electrons"}, "method": {"name": "Boltzmann equation at a constant relaxation time, on r²SCAN's bands with spin–orbit coupling", "program": "The DFT code and BoltzTraP2 26.3.1", "known_error": "In our only tests with gaps over 1 eV in r²SCAN, on three oxides and TiCoSb, whose gaps reach 2.2 eV, it fell short of all 14 measured coefficients, typically by a third."}, "notes": ["BoltzTraP2 interpolated the bands from 380 k-points that symmetry leaves distinct, and misses further points near the edges by about 1 meV.", "Each mass is that of one parabolic band with as many electrons and the same conductivity or Seebeck coefficient.", "The values without an axis are for grains of all orientations side by side.", "While one sign of carrier conducts, the coefficient depends on how the relaxation time changes with energy, and not on its length. The second set of values has scattering in proportion to the density of states, which in doped crystals missed measurements by more, nearly always falling short, and sometimes had the wrong sign.", "The highest power factor is sought among the dopings of 10¹⁷ to 10²¹ per cm³ that give the coefficient the carriers' own sign, and leave the Fermi level within 0.5 eV of the gap.", "Doping only moves the Fermi level in the static crystal's bands, which is crude at 10²¹ per cm³. Phonon drag and polarons are left out, and whether the crystal can be so doped or so heated isn't calculated.", "The remaining notes are on the crystal's structure and ground state.", "r²SCAN puts Cu's and Ag's filled d levels too high, so such a compound's gap is typically 0.8 to 1.5 eV too narrow, and can close."], "values": {"net_doping_per_cm3": [1e+18, 1e+19, 1e+20, 1e+21], "seebeck_coefficient_microvolt_per_K": {"300 K": [-590, -393, -209, -70], "600 K": [-690, -492, -297, -119], "900 K": [-736, -538, -341, -152]}, "seebeck_coefficient_with_scattering_by_density_of_states_microvolt_per_K": {"300 K": [-515, -319, -141, -58], "600 K": [-630, -432, -242, -100], "900 K": [-694, -496, -302, -132]}, "seebeck_coefficient_by_axis_microvolt_per_K": {"a": {"300 K": [-590, -393, -209, -71], "600 K": [-690, -492, -297, -119], "900 K": [-737, -538, -341, -152]}, "c": {"300 K": [-590, -393, -209, -70], "600 K": [-689, -491, -296, -118], "900 K": [-736, -538, -341, -151]}}, "conductivity_over_relaxation_time_1e18_per_ohm_m_s": {"300 K": [0.055, 0.55, 5.4, 48], "600 K": [0.051, 0.51, 5.0, 46], "900 K": [0.048, 0.47, 4.7, 45]}, "conductivity_over_relaxation_time_by_axis_1e18_per_ohm_m_s": {"a": {"300 K": [0.054, 0.53, 5.2, 47], "600 K": [0.049, 0.49, 4.9, 45], "900 K": [0.046, 0.46, 4.6, 43]}, "c": {"300 K": [0.059, 0.58, 5.7, 51], "600 K": [0.054, 0.54, 5.3, 49], "900 K": [0.05, 0.5, 5.0, 47]}}, "fermi_level_above_the_conduction_band_bottom_eV": {"300 K": [-0.11, -0.05, 0.02, 0.15], "600 K": [-0.28, -0.16, -0.04, 0.14], "900 K": [-0.47, -0.29, -0.11, 0.11]}, "conductivity_mass_in_electron_masses": {"300 K": [0.51, 0.51, 0.52, 0.59], "600 K": [0.56, 0.56, 0.56, 0.61], "900 K": [0.59, 0.59, 0.6, 0.63]}, "seebeck_mass_in_electron_masses": {"300 K": [2.1, 2.1, 2.2, 2.4], "600 K": [2.3, 2.3, 2.3, 2.2], "900 K": [2.2, 2.2, 2.2, 2.1]}, "highest_power_factor_over_relaxation_time_1e10_W_per_m_K2_s": {"300 K": 30, "600 K": 70, "900 K": 100}, "doping_at_that_power_factor_per_cm3": {"300 K": 4e+20, "600 K": 6e+20, "900 K": 8e+20}, "seebeck_coefficient_at_that_power_factor_microvolt_per_K": {"300 K": -119, "600 K": -155, "900 K": -167}, "gap_of_these_bands_eV": 2.25}, "structure": {"cell": {"a": 5.522, "c": 13.763}, "sites": [["Ag", "6a", 0, 0, 0.25], ["Ta", "6b", 0, 0, 0], ["O", "18e", 0.442, 0, 0.25]], "relaxed_in": "r²SCAN", "starting_structure": "a calculated one from the Materials Project"}, "ground_state": {"method": "r²SCAN", "program": "dft", "energy_above_hull_meV_per_atom": 0, "magnetic_order": "none"}, "notes_on_the_results": {"notes": ["The bands have a gap of 2.25 eV, against a gap of 2.31 eV without spin–orbit coupling.", "Within 0.3 eV of their bottom, the conduction bands have minima at the zone-boundary point k = (0, 0.5, 1) (3 valleys), at Γ (one valley, 0.04 eV higher) and at Γ (one valley, 0.07 eV higher). Here k is in the reciprocal axes of the conventional cell. Valleys with a barrier of under 15 meV between them count as one."]}, "run_times": {"this_property": ["r²SCAN+SOC single point with band energies, 3 runs (10 atoms, 4×4×4 k-mesh): from 9 s (bands at 44 k-points) to 44 s (bands at 185 k-points) on 16 vCPUs (Intel Xeon), summing to 77 s.", "BoltzTraP2, band interpolation and Boltzmann transport (10 atoms, 12 bands, 380 irreducible k-points): 9 s on 4 vCPUs (AMD EPYC).", "BoltzTraP2, band interpolation and search for valleys (10 atoms, 12 bands, 380 irreducible k-points): 4 s on 4 vCPUs (AMD EPYC).", "Together these used 21 vCPU-minutes."]}}